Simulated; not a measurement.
{"formula": "YAcUO6", "space_group": "P-31c", "property": "orbital make-up of the electronic states", "method": {"name": "r²SCAN, with Löwdin's projections of the states", "program": "our DFT code", "known_error": "In our tests on 61 crystals, our DFT code and VASP agreed within 0.05 eV on a centre and 1 point on a share nine times in ten, but another choice of orbitals often changes a share by 10 to 60% of itself, and typically moves a centre by 0.1 eV, or by 0.3 for an early metal's d and 0.7 for a metal's p."}, "notes": ["Our DFT code projects the states on free atoms' orbitals, made orthogonal by Löwdin's method, and our own script averages over energy, so counts and shares are approximate.", "A shell's centre is the mean energy of the middle 80% of its filled states, over all its element's atoms, and its marks are the means around their 10% and 90% points. Its count includes its share of the bonds, so a formally empty shell has one too.", "What a shell has below the lowest energy that is counted, as in the 2s bands of N, O and F, is left out, so its count can be short.", "Energies are from the valence-band top, and states are counted down to −12 eV. A shell may have gaps between its marks, so its centre is a mean and needn't be a level. Weight in a distant band can pull a mark far out, and the centre too.", "In reality the 5f states of U are much changed by spin–orbit coupling and by correlation, which are left out, so their figures are only a rough guide.", "The shares of the highest filled and the lowest empty state are means over any states that are degenerate with them. Those within 0.3 eV can differ, since a flatter band nearby can outweigh that state.", "The rest of the states lies in shells that aren't named, such as most elements' outer s, or in no orbital, as between the atoms. Most metals' empty p shells aren't projected on, so their neighbours' counts and shares take in part of that weight.", "The d shells of Y, Ac and U are wide enough to take in part of the neighbours' states, so their weight in the filled states can be too high.", "The f shell of Ac is empty in the free atom, so its count is mixed in from other states, and its weight in the filled states depends much on the projection.", "The remaining notes are on the crystal's structure and ground state.", "Where empty 5f levels set the gap, that in r²SCAN can be far narrower than a hybrid functional's, and we haven't tested it against measurement.", "With spin–orbit coupling a gap in r²SCAN is usually too narrow, so it needn't be nearer the real one than the gap without."], "values": {"filled_shells": {"Y 4d": {"electrons_per_atom": 1.1, "centre_eV": -2.18, "lower_mark_eV": -3.3, "upper_mark_eV": -0.7}, "Ac 6d": {"electrons_per_atom": 0.9, "centre_eV": -2.27, "lower_mark_eV": -3.3, "upper_mark_eV": -0.7}, "Ac 5f": {"electrons_per_atom": 0.4, "centre_eV": -1.6, "lower_mark_eV": -3.0, "upper_mark_eV": -0.4}, "U 6d": {"electrons_per_atom": 1.7, "centre_eV": -2.92, "lower_mark_eV": -3.4, "upper_mark_eV": -2.0}, "U 5f": {"electrons_per_atom": 2.4, "centre_eV": -1.61, "lower_mark_eV": -2.5, "upper_mark_eV": -0.5}, "O 2p": {"electrons_per_atom": 4.7, "centre_eV": -1.76, "lower_mark_eV": -3.2, "upper_mark_eV": -0.4}}, "shares_within_0.3_eV_of_the_valence_band_top_percent": {"O 2p": 83, "U 5f": 6, "Ac 5f": 1, "Ac 6d": 1, "Y 4d": 1, "the rest": 8}, "shares_within_0.3_eV_of_the_conduction_band_bottom_percent": {"U 5f": 98, "O 2p": 1}, "shares_of_the_highest_filled_state_percent": {"O 2p": 91, "U 5f": 3, "Ac 5f": 1, "the rest": 6}, "shares_of_the_lowest_empty_state_percent": {"U 5f": 99}}, "structure": {"cell": {"a": 5.845, "c": 10.191}, "sites": [["Y", "2c", "1/3", "2/3", 0.25], ["Ac", "2b", 0, 0, 0], ["U", "2d", "2/3", "1/3", 0.25], ["O", "12i", 0.0221, 0.3725, 0.6416]], "relaxed_in": "r²SCAN", "starting_structure": "a calculated one from the Alexandria database"}, "ground_state": {"method": "r²SCAN", "program": "our DFT code", "energy_above_hull_meV_per_atom": 61, "magnetic_order": "none"}, "run_times": {"this_property": ["Our DFT code, r²SCAN single point with density of states (18 atoms, 75 k-points, 726-point k-mesh for the density of states): 38 s on 16 vCPUs (Intel Xeon)."]}}